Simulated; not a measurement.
{"formula": "La3Fe7Ga2", "space_group": "R-3m", "property": "Bader charges", "method": {"name": "r²SCAN, with Bader's analysis of the density", "program": "our DFT code", "known_error": "In our tests on over 100 crystals, our DFT code's and VASP's mean charges of an element differed by 0.01 e in the median, and by about 0.3 e at most, in perchlorates, where our DFT code's match a calculation with all the electrons."}, "notes": ["Sites are numbered by element in the order of the structure's list, and are given only where an element's atoms differ by 0.05 e or more.", "A Bader charge is not an oxidation state: in a salt it's usually smaller, and in an alloy it also counts how the atoms share the space.", "Our own script averages the atoms' charges, and gives any maximum of the density on a bond between two like atoms of a non-metal or metalloid to those atoms.", "Electrons between the atoms, as in an electride, count as an atom's unless the density has a maximum there.", "The remaining notes are on the crystal's structure and ground state.", "r²SCAN puts the magnetic metals Cr, Fe and Co too low in energy beside many of their compounds, so one that has been made can seem unstable, most of all where that element is among its competing phases.", "r²SCAN can give a metal moments that are too large, or that the real one lacks, and can choose the wrong order."], "caution": "The crystal's structure or ground state is in some doubt; see the notes after the results.", "structure": {"cell": {"a": 5.356, "c": 25.332}, "sites": [["La", "3a", 0, 0, 0], ["La", "6c", 0, 0, 0.1408], ["Fe", "3b", 0, 0, 0.5], ["Fe", "18h", 0.1565, 0.8435, 0.4142], ["Ga", "6c", 0, 0, 0.3291]], "relaxed_in": "r²SCAN", "starting_structure": "a guess, made by putting other elements into a structure that a learned potential had relaxed, and scaling its cell"}, "values": {"mean_charges_e": {"La": 1.13, "Fe": -0.36, "Ga": -0.42}, "charges_of_unlike_sites_e": {"La1": 1.3, "La2": 1.05, "Fe1": -0.41, "Fe2": -0.35}, "mean_basin_volumes_Å3": {"La": 21.3, "Fe": 16.1, "Ga": 16.6}}, "ground_state": {"method": "r²SCAN", "program": "our DFT code", "energy_above_hull_meV_per_atom": 236, "magnetic_order": "antiferromagnetic"}, "notes_on_the_results": {"notes": ["The remaining notes are on the crystal's structure and ground state.", "The crystal's relaxation moved far from the starting structure."]}, "run_times": {"this_property": ["Our DFT code, r²SCAN single point with Bader charges (24 atoms, 256 k-points, spin-polarised): 59 s on 16 vCPUs (AMD EPYC)."]}}